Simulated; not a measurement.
{"formula": "Mn3Al2Si3O12", "space_group": "Ia-3d", "property": "relaxed structure and ground state", "method": {"name": "rev-vdW-DF2", "program": "VASP 6.6.1", "in_general": "The crystal is relaxed with density functional theory in VASP, a plane-wave PAW code, using rev-vdW-DF2, a nonlocal van der Waals functional, with spin. DFT starts from a learned potential's guess (PET-MAD or PET-OMat) where that lies near the starting structure, and from the starting structure too where the guess goes far. A few collinear magnetic orders are tried wherever a moment survives, and the relaxation keeps the starting symmetry unless such an order lowers it. All this is at 0 K, for perfectly ordered crystals, without zero-point energy, spin–orbit coupling or a Hubbard U. VASP gives the energies, forces and stresses, and our own optimiser moves the atoms and the cell, with the stress corrected for the finite cutoff.", "caveats": ["This functional's exchange is a GGA's, which makes a magnetic insulator's gap far too narrow, or closes it. In our test rev-vdW-DF2 gave NiCl₂ 1.0 eV, where HSE06 gave 4.2."]}, "notes": ["This functional's exchange is a GGA's, which makes a magnetic insulator's gap far too narrow, or closes it. In our test rev-vdW-DF2 gave NiCl₂ 1.0 eV, where HSE06 gave 4.2."], "caution": "Some of these results are doubtful; see the notes after them.", "structure": {"cell": {"a": 11.664}, "sites": [["Mn", "24c", 0.125, 0, 0.25], ["Al", "16a", 0, 0, 0], ["Si", "24d", 0.375, 0, 0.25], ["O", "96h", 0.0345, 0.0482, 0.6522]], "relaxed_in": "rev-vdW-DF2", "starting_structure": "a measured one from the Crystallography Open Database", "before_relaxation": {"space_group": "Ia-3d", "cell": {"a": 11.615}, "sites": [["Mn", "24c", 0.125, 0, 0.25], ["Al", "16a", 0, 0, 0], ["Si", "24d", 0.375, 0, 0.25], ["O", "96h", 0.0348, 0.0479, 0.6523]]}}, "values": {"volume_Å3_per_atom": 9.92, "density_g_per_cm3": 4.14, "formation_energy_eV_per_atom": -2.555, "band_gap_eV": 2.41, "least_direct_gap_eV": 2.41, "magnetic_order": "antiferromagnetic", "net_spin_moment_μB_per_formula_unit": 0.0, "largest_atomic_spin_moment_μB": 4.24}, "measured": ["Measured at 298 K: a = 11.615 Å (Rodehorst et al., American Mineralogist 87, 542, 2002; COD 9002692). The relaxed volume is 1.3% larger. In the measured cell, the relaxed fractional coordinates put every atom within 0.01 Å of its measured place."], "notes_on_the_results": {"notes": ["Relaxed Mn₃Al₂Si₃O₁₂: space group Ia-3d, 80 atoms in the primitive cell, 9.92 Å³ per atom, 4.14 g/cm³", "Neighbours: Mn has 8 O (4 at 2.25 and 4 at 2.41 Å). Al has 6 O at 1.91 Å [AlO₆ octahedron]. Si has 4 O at 1.65 Å [SiO₄ tetrahedron, angles 101 to 114°]. O has 1 Si at 1.65 Å, 1 Al at 1.91 Å (Si–O–Al 133°) and 2 Mn at 2.25 and 2.41 Å. The shortest Mn–Si distance is 2.92 Å, Mn–Al 3.26 Å, Al–Si 3.26 Å, Mn–Mn 3.57 Å and Si–Si 3.57 Å.", "Formation energy: −2.555 eV per atom, from antiferromagnetic γ-Mn (space group I4/mmm, not its usual form), fcc Al (space group Fm-3m), Si (space group Fd-3m) and O₂ molecules.", "Magnetism: antiferromagnetic, with no net moment. Spins are opposed in 2/3 of the Mn–Mn pairs at 3.57 Å. The moments within atomic spheres, whose radii are about 0.4 of each atom's shortest bond and so grow with it, are Mn ±4.24; O ±0.05 and 0.00 μB. A doubled cell would be over our limit of 80 atoms, so spins that are one cell apart were parallel in every start.", "This is the lowest state found from seven collinear starts. On the structure relaxed from parallel spins, rougher runs with fewer k-points give the states these energies in meV per Mn, by the share of Mn–Mn pairs that are opposed: this order (2/3 at 3.57 Å, 1/3 at 5.46 Å and 2/3 at 5.83 Å), −14.3; 2/3 at 3.57 Å, 1/3 at 5.46 Å and all at 5.83 Å, −14.3; half at 3.57 Å, half at 5.46 Å and none at 5.83 Å, −11.9; 2/3 at 3.57 Å, 2/3 at 5.46 Å and none at 5.83 Å, −11.8; parallel, 0. With the full k-points, and relaxed only where that promised a gain, this state lies 14.3 meV per Mn below parallel spins. Relaxing this order promised next to no gain, so its structure is the one to which the parallel start relaxed. The list leaves out further states, from −8.9 up.", "By our own fit to the orders' energies, the Mn–Mn pairs at 3.57 Å favour opposed spins, yet this order has 1/3 of them parallel. So a non-collinear order, which this search leaves out, is likely to be lower.", "Band gap (rev-vdW-DF2): 2.41 eV, direct, at N."]}, "run_times": {"this_calculation": ["The learned potential PET-OMat, first guess at the structure, which DFT may not use (80 atoms): 19 s on 4 vCPUs (Intel Xeon).", "VASP, rev-vdW-DF2 single point, 11 runs (80 atoms, spin-polarised): from 5.5 min (2×2×2 k-mesh, light settings) to 38 min (3×3×3 k-mesh) on 32 vCPUs, summing to 2.5 h.", "The learned potential PET-OMat, finite-difference Hessian to precondition DFT's relaxation (80 atoms): 13 s on 4 vCPUs (AMD EPYC).", "VASP, rev-vdW-DF2 relaxation (80 atoms, 2×2×2 k-mesh, spin-polarised, 3 steps): 24 min on 32 vCPUs (AMD EPYC).", "VASP, rev-vdW-DF2 single point with band energies (80 atoms, 3×3×3 k-mesh, bands at 40 k-points, spin-polarised): 1.8 h on 32 vCPUs (AMD EPYC).", "Together these used 151 vCPU-hours."]}}